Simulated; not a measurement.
{"property": "adsorption energy", "adsorbate": "CF3COOH", "adsorbate_name": "trifluoroacetic acid", "adsorbate_formula": "C2HF3O2", "surface": "bare Cu(111)", "series": ["Adsorption of the carboxylic acids, RCOOH, on bare Cu(111), changing the group R", "Adsorption of CF3COOH on the close-packed faces of bare metals, changing the metal", "Adsorption of CF3COOH on the metals, nitrides and oxides that meet in selective deposition, changing the surface"], "definition": "The energy of the slab with one adsorbate, less those of the relaxed clean slab and the free adsorbate, so that a negative one means binding. It has no zero-point, thermal or spin–orbit term.", "method": "Plane-wave PAW DFT, with a dipole correction and Gaussian smearing of 0.2 eV, extrapolated to none. r²SCAN+rVV10 relaxed the slabs at a cutoff of 570 eV with a shifted 2×2 mesh, and their energies are single points with a shifted 4×4 mesh. rev-vdW-DF2 and vdW-DF2 each relaxed the lowest structure and its references again, with no search of its own (so a looser form may be lower in it) and with the slab scaled to its own lattice, at 510 eV (570 for vdW-DF2). The free adsorbate is in a box, at Γ with 0.01 eV of smearing. The DFT code's cutoffs are the middle of a smooth edge, and its single points have its search for lower electronic states. The slab's runs have no spin.", "slab": "The slab was cut from the bulk crystal, with 4 atomic layers. The lowest 2 are held at the bulk's places. Its cell has 64 Cu, and one adsorbate on one side, which is 1.14 per nm².", "search": "The learned potential PET-MAD with D3 and another learned potential proposed poses from 240 starts and 48 further moves. DFT took a few steps in 10 trials, and went on to relax 5. The search was for the whole molecule, and didn't look for its reactions, whose products may lie much lower. Starts were put in contact, so a barrier may lie between the gas and a structure here.", "known_errors": "Against 16 measured energies of NH₃ and small organic molecules on Cu, Ag, Au and Pt, r²SCAN+rVV10 failed our check. It missed them by 0.22 eV on average (31% of their mean), always binding too strongly, and changes between like cases by 0.22 eV (42%). The other methods' errors in the energies were 11% in rev-vdW-DF2, 34% in vdW-DF2 and 55% in RPBE (4 cases). None of those adsorbates had F. Against the RPA on its own structures, on Cu, Ru, Mo and TiN, r²SCAN+rVV10 bound molecules more strongly by 0.42 eV on average (44%, in 38 cases), and atoms and radicals by 0.45 eV (12%, in 17). rev-vdW-DF2 did so by 21% and 13%. In 70 random cases, two searches that were at least as thorough as this one differed by over 0.05 eV in five (by up to 1.2 eV, or about 50%), and in a sixth only one of them found a minimum with the molecule whole. So a lower structure is missed in a few per cent or more. In 25 cases, 1.3 to 2 times the area moved the energy by 0.02 eV on average (1%), and 0.19 at most. On ten metallic faces two more held layers moved CO's and O's energies by 0.06 eV on average (2%), and by 0.13 at most.", "adsorption_energy_eV": {"r²SCAN+rVV10": -0.59, "rev-vdW-DF2": -0.42, "vdW-DF2": -0.3}, "agreement": "The 3 functionals agree on the sign. They span 0.29 eV, or 49% of r²SCAN+rVV10's value.", "log10_of_the_desorption_rate_per_s": {"about": "Only an estimate, which takes the binding energy for the barrier. Its prefactor of 1e16 per second is assumed, and could be off by two or three powers of ten. Each 0.1 eV of error in the energy is about another, and r²SCAN+rVV10 mostly binds too strongly, so the true rate is probably higher, and may lie outside the range. A reaction may come first.", "150 °C": {"r²SCAN+rVV10": 9, "range_over_the_functionals": [9, 12]}, "300 °C": {"r²SCAN+rVV10": 11, "range_over_the_functionals": [11, 13]}}, "in_r²SCAN+rVV10": {"geometry": {"about": "A bond here is a distance within 0.4 Å of the sum of two covalent radii, or 0.3 Å with H.", "binding": "1 of its O is bonded to 1 Cu of the surface.", "bonds_to_the_surface": {"adsorbate O (which had bonds to 1 C) to surface Cu": {"ang": [2.12], "bond_index_ICOBI": [0.11]}}, "height_of_its_lowest_O_over_the_outermost_Cu_ang": 2.22, "its_most_changed_bonds_free_and_adsorbed_ang": {"O–H": [[0.969, 1.002]], "C–O": [[1.335, 1.303], [1.194, 1.216]], "C–F": [[1.34, 1.336], [1.34, 1.338], [1.326, 1.326]]}, "largest_move_in_the_slab_but_for_H_ang": {"Cu": 0.12}, "shortest_distance_to_its_periodic_images_ang": 7.77}, "parts_of_the_energy_eV": {"straining_the_slab": 0.05, "straining_the_adsorbate": 0.07, "joining_the_two_in_those_shapes": -0.71}, "rVV10's_term_within_the_whole_eV": -0.26, "bader_charges_e": {"net_on_the_adsorbate's_atoms": -0.08, "at_its_closest_bonds_before_and_after": {"adsorbate O (which had bonds to 1 C)": [-1.18, -1.22], "surface Cu": [-0.03, 0.17]}}, "dipole_of_the_free_adsorbate_debye": 2.21, "work_function_clean_and_covered_eV": [4.93, 4.9], "d_band_centre_of_the_clean_site_from_the_fermi_level_eV": {"Cu": -2.61}, "other_relaxed_structures": [{"binding": "1 of its C is bonded to 1 Cu of the surface; 1 of its O is bonded to 2 Cu of the surface; 1 of its O is bonded to 1 Cu of the surface.", "closest_bonds": ["adsorbate C (which had bonds to 1 C and 2 O) to surface Cu, 1.96 Å", "adsorbate O (which had bonds to 1 C) to surface Cu, 2.03 Å"], "energy_from_the_same_zero_eV": -0.24}], "structure": {"about": "In Å, from the slab's nearest atom, with z along the outward normal.", "cell_ang": [[10.07, 0.0, 0.0], [-5.035, 8.721, 0.0], [0.0, 0.0, 27.0]], "adsorbate": ["O -1.65 -0.98 2.86", "C -0.52 -0.33 2.99", "O 0.19 0.10 2.11", "C -0.14 -0.16 4.48", "F -1.12 0.46 5.14", "F 0.06 -1.36 5.03", "F 0.97 0.55 4.59", "H -1.87 -1.10 1.90"], "nearest_atoms_of_the_slab": ["Cu 0.00 0.00 0.00", "Cu -1.27 -2.19 -0.14", "Cu -2.53 0.00 -0.14", "Cu -3.77 -2.17 -0.11", "Cu 2.55 0.00 -0.13", "Cu 1.27 2.21 -0.13", "Cu 1.28 -2.19 -0.13", "Cu -1.26 2.20 -0.13", "Cu -2.51 -4.35 -0.11", "Cu -5.03 0.01 -0.11"]}}, "as_the_other_functionals_relaxed_it": {"rev-vdW-DF2": {"lattice_longer_by_percent": 1.3, "bond_from_its_O_to_Cu_ang": 2.18}, "vdW-DF2": {"lattice_longer_by_percent": 5.4, "binding": "Its O is near enough to the surface's Cu for a long or partial bond.", "distance_from_its_O_to_Cu_ang": 2.57}}, "orbital_levels_from_the_vacuum_eV": {"about": "An empty level within 1.2 eV of the vacuum is left out.", "r²SCAN+rVV10": {"free_adsorbate": {"highest_filled": -7.88, "lowest_empty": -2.14}}}, "runs_below": "They are those on the slab with its adsorbate, and any that ran out of memory. The references' had like inputs, and are left out with their warnings. The first steps were stopped after six on purpose, which the DFT code can call a failure.", "run_times": ["relaxations with a learned potential, and not DFT (72 atoms): 44 s on one shared H100.", "search for poses with the learned potential PET-MAD-S 1.6.0 and D3 (72 atoms): 1,014 s on 16 vCPUs (AMD EPYC).", "r²SCAN+rVV10 first steps from several poses in the DFT code, 3 runs (72 atoms): 277 to 552 s each on 8 vCPUs (AMD EPYC).", "r²SCAN+rVV10 relaxation, 4 runs (72 atoms): 300 to 477 s each on 8 vCPUs (AMD EPYC).", "r²SCAN+rVV10 single point, 2 runs (72 atoms): 231 to 412 s each on 16 vCPUs (AMD EPYC).", "rev-vdW-DF2 relaxation (72 atoms): 110 s on 8 vCPUs (AMD EPYC).", "rev-vdW-DF2 single point (72 atoms): 89 s on 16 vCPUs (AMD EPYC).", "vdW-DF2 relaxation (72 atoms): 369 s on 8 vCPUs (AMD EPYC).", "vdW-DF2 single point (72 atoms): 113 s on 16 vCPUs (AMD EPYC)."]}